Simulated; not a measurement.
{"formula": "Bi2Cu2InO4Te2", "space_group": "I4/mmm", "property": "orbital make-up of the electronic states", "method": {"name": "r²SCAN+rVV10, with Löwdin's projections of the states", "program": "our DFT code", "known_error": "In our tests on 61 crystals, our DFT code and VASP agreed within 0.05 eV on a centre and 1 point on a share nine times in ten, but another choice of orbitals often changes a share by 10 to 60% of itself, and typically moves a centre by 0.1 eV, or by 0.3 for an early metal's d and 0.7 for a metal's p."}, "notes": ["Our DFT code projects the states on free atoms' orbitals, made orthogonal by Löwdin's method, and our own script averages over energy, so counts and shares are approximate.", "A shell's centre is the mean energy of the middle 80% of its filled states, over all its element's atoms, and its marks are the means around their 10% and 90% points. Its count includes its share of the bonds, so a formally empty shell has one too.", "What a shell has below the lowest energy that is counted, as in the 2s bands of N, O and F, is left out, so its count can be short.", "Densities of states are of both spins, and are converged to about 5%, except beside narrow peaks and in dips. Those at the Fermi level are averaged over about 0.1 eV, so beside a steep edge they take in its tail.", "The rest of the states lies in shells that aren't named, such as most elements' outer s, or in no orbital, as between the atoms. Most metals' empty p shells aren't projected on, so their neighbours' counts and shares take in part of that weight.", "These states are calculated without spin–orbit coupling, which would split Bi 6p, In 5p and Te 5p."], "structure": {"cell": {"a": 3.842, "c": 26.303}, "sites": [["Bi", "4e", 0, 0, 0.4077], ["Cu", "4d", 0, 0.5, 0.25], ["In", "2a", 0, 0, 0], ["O", "8g", 0, 0.5, 0.0498], ["Te", "4e", 0, 0, 0.184]], "relaxed_in": "r²SCAN+rVV10", "starting_structure": "a calculated one from the Alexandria database"}, "values": {"filled_shells": {"Bi 6s": {"electrons_per_atom": 1.7, "centre_eV": -10.18, "lower_mark_eV": -12.0, "upper_mark_eV": -3.1}, "Bi 6p": {"electrons_per_atom": 1.5, "centre_eV": -5.09, "lower_mark_eV": -6.7, "upper_mark_eV": -2.7}, "Cu 3d": {"electrons_per_atom": 9.8, "centre_eV": -2.92, "lower_mark_eV": -4.2, "upper_mark_eV": -1.5}, "In 5s": {"electrons_per_atom": 0.6, "centre_eV": -6.84, "lower_mark_eV": -8.2, "upper_mark_eV": -5.7}, "In 5p": {"electrons_per_atom": 0.7, "centre_eV": -5.28, "lower_mark_eV": -6.7, "upper_mark_eV": -3.6}, "O 2p": {"electrons_per_atom": 4.9, "centre_eV": -4.4, "lower_mark_eV": -7.1, "upper_mark_eV": -2.5}, "Te 5s": {"electrons_per_atom": 1.8, "centre_eV": -11.73, "lower_mark_eV": -12.6, "upper_mark_eV": -7.2}, "Te 5p": {"electrons_per_atom": 4.7, "centre_eV": -3.26, "lower_mark_eV": -5.7, "upper_mark_eV": -0.8}}, "states_at_the_fermi_level_per_eV_per_atom": 0.16, "mean_states_per_eV_per_atom_in_ranges_from_the_fermi_level": {"−1.5 to 0 eV": 0.34, "−0.3 to 0 eV": 0.16, "0 to 0.3 eV": 0.15, "0 to 1.5 eV": 0.069}, "shares_at_the_fermi_level_percent": {"Te 5p": 61, "Cu 3d": 23, "Bi 6p": 5, "O 2p": 4, "Bi 6s": 2, "Te 5s": 2, "the rest": 3}, "states_at_the_fermi_level_per_eV_per_atom_of_its_element": {"Bi 6s": 0.019, "Bi 6p": 0.045, "Cu 3d": 0.2, "In 5s": 0.0, "In 5p": 0.001, "O 2p": 0.018, "Te 5s": 0.015, "Te 5p": 0.55}}, "ground_state": {"method": "r²SCAN+rVV10", "program": "our DFT code", "energy_above_hull_meV_per_atom": 11, "magnetic_order": "none"}, "notes_on_the_results": {"notes": ["Energies are from the Fermi level, and states are counted down to −12 eV, or −17 for Bi 6s, In 5s and Te 5s. A shell may have gaps between its marks, so its centre is a mean and needn't be a level. Weight in a distant band can pull a mark far out, and the centre too.", "Within 1.5 eV of the Fermi level the density of states, per eV and atom and averaged over about 0.1 eV, is highest (0.78) at −1.30 eV. It stays above half of that from −1.53 to −0.98 eV, which reaches beyond those 1.5 eV. Unaveraged, it is under 0.002, as in a gap or a very light band, from about +0.64 to +1.09 eV.", "The remaining notes are on the crystal's structure and ground state.", "The ground state's Fermi level lies about 0.6 eV below a gap of about 0.3 eV, with 1 hole between them for every 11 atoms."]}, "run_times": {"this_property": ["Our DFT code, r²SCAN+rVV10 single point with density of states (11 atoms, 9×9×9 k-mesh, 17×17×17 k-mesh for the density of states): 42 s on 16 vCPUs (AMD EPYC)."]}}